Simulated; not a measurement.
{"formula": "Cs2TlSc3F12", "space_group": "R-3m", "property": "electric field gradients and quadrupole couplings", "method": {"name": "r²SCAN", "program": "dft", "known_error": "In our tests on 74 crystals, 83 quadrupole couplings of various elements lay typically 10% from the measured ones, and within 25% four times in five, though small ones can be far off."}, "notes": ["The gradients are for atoms at rest. Vzz is the tensor's principal value of largest size. A coupling is the size of eQVzz/h, for the isotope's tabulated quadrupole moment Q (Stone, IAEA, INDC(NDS)-0833, 2021). A site's number counts its element's sites in the structure's order.", "Spin–orbit coupling is left out, which can move the gradients at and beside Tl. In our tests it moved some heavy elements' by next to nothing, and Bi's in Bi₂Se₃ by over half.", "We haven't compared a gradient at Tl with measurement, so the known error doesn't cover it.", "The remaining notes are on the crystal's structure and ground state.", "The gap of a halide in r²SCAN is typically 25 to 35% too narrow, by our tests."], "values": {"sites": {"Cs": {"Vzz_1e21_V_per_m2": -3.76, "asymmetry": 0.0, "isotope": "133Cs", "quadrupole_coupling_size_MHz": 0.312, "highest_NQR_line_MHz": 0.067}, "Tl": {"Vzz_1e21_V_per_m2": 7.45, "asymmetry": 0.0}, "Sc": {"Vzz_1e21_V_per_m2": -5.16, "asymmetry": 0.14, "Vzz_axis": "towards a neighbouring F", "isotope": "45Sc", "quadrupole_coupling_size_MHz": 27.5, "highest_NQR_line_MHz": 5.87}, "F1": {"Vzz_1e21_V_per_m2": 4.29, "asymmetry": 0.61}, "F2": {"Vzz_1e21_V_per_m2": 1.5, "asymmetry": 0.49}}}, "structure": {"cell": {"a": 7.806, "c": 19.143}, "sites": [["Cs", "6c", 0, 0, 0.3808], ["Tl", "3a", 0, 0, 0], ["Sc", "9d", 0.5, 0, 0.5], ["F", "18h", 0.1253, 0.8747, 0.1549], ["F", "18h", 0.148, 0.852, 0.7316]], "relaxed_in": "r²SCAN", "starting_structure": "a calculated one from the Alexandria database"}, "ground_state": {"method": "r²SCAN", "program": "dft", "energy_above_hull_meV_per_atom": 13, "magnetic_order": "none"}, "notes_on_the_results": {"notes": ["Among the atoms of Sc, Vzz lies along 3 different directions."]}, "run_times": {"this_property": ["r²SCAN single point with electric field gradients (18 atoms, 5×5×5 k-mesh): 25 s on 4 vCPUs (Intel Xeon)."]}}